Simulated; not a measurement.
{"formula": "SrMoO4", "space_group": "I4_1/a", "property": "core-level binding energy in X-ray photoemission", "of": {"line": "Mo 3d5/2"}, "method": {"name": "HSE06 without the valence electrons' spin–orbit coupling, with a core electron taken out of one atom in a supercell of 96 atoms, and the valence electrons relaxed (ΔSCF)", "program": "dft", "known_error": "In our tests without moments, this calculation in HSE06 put 15 measured lines of elements past Ti too low by 0.4 to 2.8 eV, so only differences between one element's crystals should be set against measurements."}, "notes": ["The hole leaves the supercell charged. The DFT code adds 0.53 eV for its periodic images, with the electrons' permittivity of 3.5 that it gives in r²SCAN.", "Counted from the valence band's top, an energy tells as much of that top as of the atom's charge, and a spectrum that is counted from the Fermi level would lie higher.", "The energies are the calculation's own, with no measured line to set their scale. In the supercell, the DFT code's search for a lower state of the electrons was off. Satellites, vibrations and surfaces are left out.", "The remaining notes are on the crystal's structure and ground state.", "In a wide-gap oxide of Ti, V, Nb, Ta, Mo or W, the gap in r²SCAN is typically 0 to 15% below the measured edge of absorption, by our tests."], "caution": "The crystal's structure or ground state is in some doubt; see the notes after the results.", "structure": {"origin_choice": 2, "cell": {"a": 5.411, "c": 11.984}, "sites": [["Sr", "4a", 0, 0.25, 0.125], ["Mo", "4b", 0, 0.25, 0.625], ["O", "16f", 0.1379, 0.0137, 0.7065]], "relaxed_in": "r²SCAN", "starting_structure": "a measured one from the Crystallography Open Database"}, "values": {"binding_energy_from_the_valence_band_top_eV": 228.29, "counted_from": "the valence band's top"}, "ground_state": {"method": "r²SCAN", "program": "dft", "energy_above_hull_meV_per_atom": 0, "magnetic_order": "none"}, "notes_on_the_results": {"notes": ["The same calculation in plain r²SCAN gives 230.13 eV. Part of that difference is the core's own, and alike in all of the element's crystals.", "The remaining notes are on the crystal's structure and ground state.", "Learned potentials relaxed some other structures of this formula and put them higher, and DFT didn't calculate them, so one may still be lower."]}, "run_times": {"this_property": ["HSE06 single point (12 atoms, 72 k-points): 14 s on 16 vCPUs (AMD EPYC).", "r²SCAN DFPT permittivity and Born charges with their ground state (12 atoms, 75 k-points, 75-point k-mesh for the density and further k-points of its own for the field's response): 7 s on 16 vCPUs (AMD EPYC).", "pydefect, image-charge correction: 1 s on 4 vCPUs (AMD EPYC).", "HSE06 ΔSCF core-level binding energy from a ground state and a spin-polarised core-hole run (96 atoms, 9 k-points): 47 min on 32 vCPUs (AMD EPYC).", "r²SCAN single point (12 atoms, 72 k-points): 6 s on 4 vCPUs (AMD EPYC).", "r²SCAN ΔSCF core-level binding energy from a ground state and a spin-polarised core-hole run (96 atoms, 9 k-points): 2.0 min on 16 vCPUs (AMD EPYC).", "Together these used 26 vCPU-hours."]}}